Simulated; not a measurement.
{"formula": "Cs2OsBr2Cl4", "space_group": "I4/mmm", "property": "orbital make-up of the electronic states", "method": {"name": "r²SCAN+rVV10, with Löwdin's projections of the states", "program": "our DFT code", "known_error": "In our tests on 61 crystals, our DFT code and VASP agreed within 0.05 eV on a centre and 1 point on a share nine times in ten, but another choice of orbitals often changes a share by 10 to 60% of itself, and typically moves a centre by 0.1 eV, or by 0.3 for an early metal's d and 0.7 for a metal's p."}, "notes": ["Our DFT code projects the states on free atoms' orbitals, made orthogonal by Löwdin's method, and our own script averages over energy, so counts and shares are approximate.", "The values leave out spin–orbit coupling.", "The remaining notes are on the crystal's structure and ground state.", "Without a U, the gap in r²SCAN+rVV10 of a compound with moments on an open d shell can be several times too narrow.", "The magnetic orders were compared without spin–orbit coupling, which is strong on Os, and can change which is lowest.", "r²SCAN+rVV10 can choose the wrong magnetic order, or give one to a crystal that really has none."], "caution": "The crystal's structure or ground state is in some doubt; see the notes after the results.", "values": {"filled_shells": null, "shares_of_the_band_edges_percent": null}, "structure": {"cell": {"a": 7.35, "c": 10.105}, "sites": [["Cs", "4d", 0, 0.5, 0.25], ["Os", "2a", 0, 0, 0], ["Br", "4e", 0, 0, 0.2482], ["Cl", "8h", 0.2252, 0.2252, 0]], "relaxed_in": "r²SCAN+rVV10", "starting_structure": "a calculated one, made by putting other elements into a structure from the Materials Project or the Crystallography Open Database and relaxing it with the learned potential PET-OMat"}, "ground_state": {"method": "r²SCAN+rVV10", "program": "our DFT code", "energy_above_hull_meV_per_atom": 1, "magnetic_order": "antiferromagnetic"}, "notes_on_the_results": {"notes": ["A run for this analysis departs from the ground state's: the gap between the same k-points is 0.01 eV in place of 0.39. So one of the two isn't converged, or they are in different states. For that reason its figures, which follow, don't count as the crystal's values. Filled states per atom, of the shells that this analysis covers, with their centre, and in brackets their mean energies around the 10% and the 90% mark: Cs 5p, 6.0 electrons at −7.70 eV (−7.82 to −7.18); Os 5d, 6.4 electrons at −3.35 eV (−5.61 to −0.19); Br 4p, 5.5 electrons at −2.73 eV (−4.90 to −1.55); Cl 3p, 5.5 electrons at −3.52 eV (−5.62 to −1.91). Energies are from the valence-band top, and states are counted down to −12 eV, or −17 for Cs 5p, Br 4p and Cl 3p. A shell may have gaps between its marks, and a little weight in a distant band can pull either one far out. The highest energy at which Cs 5p holds most of the states is −7.55 eV, and the next band begins 1.20 eV above that.", "A run for this analysis departs from the ground state's: the gap between the same k-points is 0.01 eV in place of 0.39. So one of the two isn't converged, or they are in different states. For that reason its figures, which follow, don't count as the crystal's values. States within 0.3 eV of the valence-band top: 67% Os 5d, 15% Cl 3p, 15% Br 4p and 3% in other orbitals. The highest filled state itself is 65% Os 5d, 18% Br 4p and 15% Cl 3p. States within 0.3 eV of the conduction-band bottom: 66% Os 5d, 16% Cl 3p and 15% Br 4p. The lowest empty state itself is 66% Os 5d, 16% Cl 3p and 16% Br 4p. The analysis covers only Os 5d, Br 4p and Cl 3p, so any other shell, such as the s of Cs and Os, counts among the other orbitals, however large its part.", "The remaining notes are on the crystal's structure and ground state.", "By the formula's charges, its Os has four 5d electrons, and in an octahedron spin–orbit coupling usually leaves such an ion with no moment (J = 0). So the real crystal may well have no moments on Os, and no order of them. In our tests K₂OsBr₆ and Ba₂YIrO₆ kept their moments even with the coupling, though both are really non-magnetic (Warzanowski et al., doi:10.1103/PhysRevB.108.125120, 2023; and Hammerath et al., arXiv:1707.06027, 2017)."]}, "run_times": {"this_property": ["Our DFT code, r²SCAN+rVV10 single point with density of states, 2 runs (18 atoms, 384-point k-mesh for the density of states, spin-polarised): 95 s (48 k-points) and 2.0 min (144 k-points) on 16 vCPUs (Intel Xeon)."]}}